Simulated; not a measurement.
{"formula": "MnNi14Cu", "space_group": "P4/mmm", "property": "Bader charges", "method": {"name": "r²SCAN, with Bader's analysis of the density", "program": "our DFT code", "known_error": "In our tests on over 100 crystals, our DFT code's and VASP's mean charges of an element differed by 0.01 e in the median, and by about 0.3 e at most, in perchlorates, where our DFT code's match a calculation with all the electrons."}, "notes": ["Sites are numbered by element in the order of the structure's list, and are given only where an element's atoms differ by 0.05 e or more.", "A Bader charge is not an oxidation state: in a salt it's usually smaller, and in an alloy it also counts how the atoms share the space.", "Our own script averages the atoms' charges, and gives any maximum of the density on a bond between two like atoms of a non-metal or metalloid to those atoms.", "Electrons between the atoms, as in an electride, count as an atom's unless the density has a maximum there.", "The remaining notes are on the crystal's structure and ground state.", "r²SCAN can give a metal moments that are too large, or that the real one lacks, and can choose the wrong order."], "structure": {"cell": {"a": 4.954, "c": 6.995}, "sites": [["Mn", "1a", 0, 0, 0], ["Ni", "1b", 0, 0, 0.5], ["Ni", "1d", 0.5, 0.5, 0.5], ["Ni", "2e", 0, 0.5, 0.5], ["Ni", "2f", 0, 0.5, 0], ["Ni", "8r", 0.251, 0.251, 0.2545], ["Cu", "1c", 0.5, 0.5, 0]], "relaxed_in": "r²SCAN", "starting_structure": "a calculated one from the Alexandria database"}, "values": {"mean_charges_e": {"Mn": 0.67, "Ni": -0.05, "Cu": 0.05}, "charges_of_unlike_sites_e": {"Ni1": 0.04, "Ni2": 0.0, "Ni3": -0.02, "Ni4": -0.1, "Ni5": -0.07}, "mean_basin_volumes_Å3": {"Mn": 9.9, "Ni": 10.8, "Cu": 10.5}}, "ground_state": {"method": "r²SCAN", "program": "our DFT code", "energy_above_hull_meV_per_atom": 24, "magnetic_order": "ferromagnetic"}, "run_times": {"this_property": ["Our DFT code, r²SCAN single point with Bader charges (16 atoms, 1,200 k-points, spin-polarised): 3.5 min on 16 vCPUs (Intel Xeon)."]}}